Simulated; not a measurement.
{"formula": "PaOBr3", "space_group": "C2/m", "property": "Seebeck coefficient against doping and temperature", "of": {"carriers": "holes"}, "method": {"name": "Boltzmann equation at a constant relaxation time, on r²SCAN's bands with spin–orbit coupling and without rVV10", "program": "The DFT code and BoltzTraP2 26.3.1", "known_error": "In our only tests with gaps over 1 eV in r²SCAN, on three oxides and TiCoSb, whose gaps reach 2.2 eV, it fell short of all 14 measured coefficients, typically by a third. Our checks add no k-points between the lines that a note describes, so a value can occasionally be off by several times what they show, above all where many bands cross near an edge, as in a supercell."}, "notes": ["Each mass is that of one parabolic band with as many holes and the same conductivity or Seebeck coefficient.", "The values without an axis are for grains of all orientations side by side. In so low a symmetry the axes are the conductivity's principal ones, which are found anew at each doping and temperature.", "While one sign of carrier conducts, the coefficient depends on how the relaxation time changes with energy, and not on its length. The second set of values has scattering in proportion to the density of states, which in doped crystals missed measurements by more, nearly always falling short, and sometimes had the wrong sign.", "The highest power factor is sought among the dopings of 10¹⁷ to 10²¹ per cm³ that give the coefficient the carriers' own sign, and leave the Fermi level within 0.5 eV of the gap.", "Doping only moves the Fermi level in the static crystal's bands, which is crude at 10²¹ per cm³. Phonon drag and polarons are left out, and whether the crystal can be so doped or so heated isn't calculated.", "The remaining notes are on the crystal's structure and ground state.", "Few compounds of Pa have been made, so a missing competing phase is likelier than usual.", "Where empty 5f levels set the gap, that in r²SCAN+rVV10 can be far narrower than a hybrid functional's, and we haven't tested it against measurement.", "With spin–orbit coupling a gap in r²SCAN+rVV10 is usually too narrow, so it needn't be nearer the real one than the gap without."], "caution": "Some of these results are doubtful; see the notes after them.", "values": {"net_doping_per_cm3": [1e+18, 1e+19, 1e+20, 1e+21], "seebeck_coefficient_microvolt_per_K": {"300 K": [628, 430, 237, 66], "600 K": [707, 509, 312, 128], "900 K": [759, 560, 363, 175]}, "seebeck_coefficient_with_scattering_by_density_of_states_microvolt_per_K": {"300 K": [565, 368, 183, 38], "600 K": [659, 461, 265, 84], "900 K": [708, 510, 312, 122]}, "seebeck_coefficient_by_axis_microvolt_per_K": {"best conducting": {"300 K": [632, 434, 241, 67], "600 K": [707, 509, 311, 124], "900 K": [754, 556, 358, 167]}, "second": {"300 K": [615, 417, 222, 40], "600 K": [687, 489, 291, 109], "900 K": [742, 543, 346, 162]}, "third": {"300 K": [615, 418, 233, 129], "600 K": [764, 566, 373, 202], "900 K": [830, 632, 435, 244]}}, "conductivity_over_relaxation_time_1e18_per_ohm_m_s": {"300 K": [0.012, 0.12, 1.2, 8.2], "600 K": [0.0087, 0.086, 0.84, 6.8], "900 K": [0.0065, 0.065, 0.64, 5.5]}, "conductivity_over_relaxation_time_by_axis_1e18_per_ohm_m_s": {"best conducting": {"300 K": [0.028, 0.28, 2.6, 20], "600 K": [0.02, 0.2, 1.9, 16], "900 K": [0.015, 0.15, 1.5, 12]}, "second": {"300 K": [0.0069, 0.069, 0.65, 3.7], "600 K": [0.0043, 0.043, 0.41, 2.9], "900 K": [0.003, 0.029, 0.29, 2.3]}, "third": {"300 K": [0.002, 0.02, 0.18, 1.4], "600 K": [0.0017, 0.017, 0.17, 1.7], "900 K": [0.0017, 0.017, 0.17, 1.8]}}, "undoped_seebeck_coefficient_microvolt_per_K": {"900 K": 811}, "undoped_seebeck_coefficient_with_scattering_by_density_of_states_microvolt_per_K": {"900 K": 888}, "undoped_seebeck_coefficient_by_axis_microvolt_per_K": {"best conducting": {"900 K": 732}, "second": {"900 K": 1072}, "third": {"900 K": 1167}}, "undoped_conductivity_over_relaxation_time_1e18_per_ohm_m_s": {"900 K": 0.00012}, "undoped_conductivity_over_relaxation_time_by_axis_1e18_per_ohm_m_s": {"best conducting": {"900 K": 0.0003}, "second": {"900 K": 4.9e-05}, "third": {"900 K": 2.9e-05}}, "undoped_carriers_of_each_sign_per_cm3": {"900 K": 1.7e+16}, "fermi_level_below_the_valence_band_top_eV": {"300 K": [-0.13, -0.07, 0.0, 0.1], "600 K": [-0.31, -0.2, -0.07, 0.08], "900 K": [-0.53, -0.35, -0.17, 0.03]}, "conductivity_mass_in_electron_masses": {"300 K": [2.3, 2.3, 2.4, 3.4], "600 K": [3.3, 3.3, 3.3, 4.2], "900 K": [4.3, 4.3, 4.4, 5.1]}, "seebeck_mass_in_electron_masses": {"300 K": [2.8, 2.8, 2.8, 2.3], "600 K": [2.6, 2.6, 2.6, 2.5], "900 K": [2.6, 2.6, 2.6, 2.6]}, "highest_power_factor_over_relaxation_time_1e10_W_per_m_K2_s": {"300 K": 7.3, "600 K": 12, "900 K": 17}, "doping_at_that_power_factor_per_cm3": {"300 K": 2e+20, "600 K": 5e+20, "900 K": 1e+21}, "seebeck_coefficient_at_that_power_factor_microvolt_per_K": {"300 K": 170, "600 K": 177, "900 K": 178}, "gap_of_these_bands_eV": 1.81}, "structure": {"cell": {"a": 16.901, "b": 3.992, "c": 9.716, "beta": 118.69}, "sites": [["Pa", "4i", 0.2123, 0, 0.3144], ["O", "4i", 0.2704, 0, 0.585], ["Br", "4i", 0.0403, 0, 0.2492], ["Br", "4i", 0.3796, 0, 0.356], ["Br", "4i", 0.3332, 0, 0.935]], "relaxed_in": "r²SCAN+rVV10", "starting_structure": "a measured one from the Crystallography Open Database"}, "ground_state": {"method": "r²SCAN+rVV10", "program": "dft", "energy_above_hull_meV_per_atom": 0, "magnetic_order": "none"}, "notes_on_the_results": {"notes": ["Those differ slightly, which adds to the error of any difference between the runs, and can by itself fail a check.", "The bands have a gap of 1.81 eV, against a gap of 2.06 eV without spin–orbit coupling. r²SCAN puts empty f bands too low and filled ones too high, so these results would be unreliable if the narrow f bands of Pa lay near a band edge, which this calculation doesn't tell.", "Within 0.3 eV of their top, the valence bands have maxima at the zone-boundary point k = (0, 0, 0.5) (one valley), at a point near k = (0.58, 0, −0.27) (2 valleys, 0.14 eV lower) and at Γ (one valley, 0.28 eV lower). Here k is in the reciprocal axes of the conventional cell. Valleys with a barrier of under 15 meV between them count as one. Where two bands cross, the interpolation can make the crossing look like a valley.", "The sums count the calculated bands' states within 1.2 eV of the band edges, with BoltzTraP2's limit on the Fermi function's argument (fd._FD_XMAX) set to 60. For the second set, our script finds the mean squared velocity at each energy in bins of 0.005 meV, on up to eight randomly shifted k-meshes.", "BoltzTraP2 interpolated the bands from 1,098 k-points that symmetry leaves distinct, and misses further points near the edges by about 1 meV. The crystal's lattice planes lie up to 8.5 Å apart, so each k-point near a band edge was put on a line of 16 across the zone, at right angles to those planes. As a check, the sums were repeated with lines of half as many, and with a Fourier series that is smoother from one line to the next, each time with other random shifts. That changes the given tables of Seebeck coefficients and conductivities by 1% or less, with a coefficient's size taken as at least 86 μV/K and at most 500.", "The undoped values hang on the gap, and the coefficient above all on the assumption that electrons and holes have the same relaxation time. At 900 K they hold only for a perfect crystal, since a real one's defects can outnumber so few carriers. At 300 and 600 K so few carriers cross the gap that they aren't given.", "The remaining notes are on the crystal's structure and ground state.", "The crystal's relaxation moved far from the starting structure."]}, "run_times": {"this_property": ["r²SCAN single point, 2 runs (10 atoms): 12 s (36 k-points) and 32 s (144 k-points) on 4 vCPUs (AMD EPYC).", "r²SCAN single point with band energies (10 atoms, 36 k-points, bands at 99 k-points): 9 s on 16 vCPUs (AMD EPYC).", "r²SCAN single point with band energies (10 atoms, 36 k-points, bands at 46 k-points): 14 s on 4 vCPUs (AMD EPYC).", "r²SCAN+SOC single point with band energies, 2 runs (10 atoms, 36 k-points): 15 s (bands at 43 k-points) and 27 s (bands at 86 k-points) on 16 vCPUs.", "r²SCAN+SOC single point with band energies, 5 runs (10 atoms, 36 k-points): from 2.9 min to 5.5 min (both of those: bands at 201 k-points) on 16 vCPUs (Intel Xeon), summing to 20 min.", "BoltzTraP2, band interpolation and Boltzmann transport, 3 runs (10 atoms, 20 bands): from 15 s (554 irreducible k-points) to 30 s (1,098 irreducible k-points) on 4 vCPUs (AMD EPYC), summing to 72 s.", "BoltzTraP2, band interpolation and search for valleys (10 atoms, 20 bands, 97 irreducible k-points): 2 s on 4 vCPUs (AMD EPYC).", "Together these used 5.8 vCPU-hours."]}}